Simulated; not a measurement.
{"material": "amorphous Sn₄₉Al₂₆Si₁₆Zn₉ oxide", "family": "amorphous oxide semiconductors", "design": {"base": "Sn", "second": "Zn", "second_percent": 9, "third": "Si", "third_percent": 16, "fourth": "Al", "fourth_percent": 26}, "nominal_atomic_percent": {"Al": 9.35, "O": 64.03, "Si": 5.76, "Sn": 17.63, "Zn": 3.24}, "method": "One cell of this glass, which learned potentials quenched from the melt and DFT then relaxed. One cell's values scatter about the glass's. Springs kept the hot anions from pairing. So fast a quench leaves more disorder than a real glass has, and the composition may really crystallise or unmix. VASP then calculated the cells in r²SCAN+rVV10 at one k-point, without spin. A cell counts as relaxed if no force is over 0.15 eV/Å. A learned potential proposes how the ions follow a strain or a field, and directions in which it slides are pinned. That can leave one cell's modulus a fifth too high. The moduli are Voigt's averages, an upper bound. Neighbours are counted within 1.32 times the cation's usual distance to its three nearest anions, and their means are over the cations. The mean bond length averages each kind of bond's median. The formation energy is from the elements' crystals and molecules, whose runs had their own cutoff and k-meshes, with no correction. The electrons' responses are plain r²SCAN's. The spectrum is of independent electrons on a finer mesh, with the empty bands raised by HSE06's shift. Tauc's line is fitted where α is 30,000 to 200,000 per cm, and no gap is given where it ends well below the cells' lowest transitions. The index is at 633 nm, from ε∞ in a finite field, with that spectrum's dispersion.", "check_against_measurements": {"summary": "Against measurements on dense films and bulk glasses of oxides and oxynitrides, this method's mean error, and its root-mean-square error in a change, were: density 1% low and 5% (45 cases); Young's modulus 18% low and 21% (29 cases); index 1% high and 3% (34 cases); dielectric constant κ 3% low and 37% (76 cases); Tauc gap 13% low and 23% (31 cases, and 1 with no value). Over amorphous materials of all sorts, they were 1% high and 2% for 50 bond lengths, and 1% high and 13% for 53 coordination numbers. No formation energy or thermal conductivity was compared.", "properties": {"density": {"bar": "met", "least_change_taken_as_resolved": "12%"}, "Young's modulus": {"bar": "missed, with an error in a change of 21% (23% among films), against a bar of 11% and 64% for predicting no change", "least_change_taken_as_resolved": "26%"}, "refractive index": {"bar": "missed, with an error in a change of 4.1% among films, against a bar of 3.5% and 19% for predicting no change", "least_change_taken_as_resolved": "7%"}, "dielectric constant κ": {"bar": "missed, with an error in a change of 37% (45% among films), against a bar of 15% and 90% for predicting no change", "least_change_taken_as_resolved": "57%"}, "mean bond length": {"bar": "missed, with an error in a change of 2.7% among films, against a bar of 2% and 22% for predicting no change", "least_change_taken_as_resolved": "4%"}, "mean coordination number": {"bar": "missed, with an error in a change of 13% (15% among films), against a bar of 10% and 69% for predicting no change", "least_change_taken_as_resolved": "17%"}}}, "atoms_in_the_cell": {"Al": 10, "O": 66, "Si": 6, "Sn": 18, "Zn": 3}, "density_g_per_cm3": 5.189, "youngs_modulus_gpa": 131.789, "mean_coordination": 5.189, "mean_bond_length_angstrom": 1.951, "formation_energy_ev_per_atom": -2.297, "static_dielectric_constant": 10.707, "refractive_index": 1.88, "tauc_gap_ev": 3.294, "bulk_modulus_gpa": 101.798, "shear_modulus_gpa": 51.311, "electronic_dielectric_constant": 3.426, "hse06_gap_between_levels_at_gamma_ev": 2.985, "failures": [], "structure_from_the_learned_potential": {"cubic_cell_side_angstrom": 10.713, "positions_angstrom": {"Al": [[3.522, 1.223, 4.296], [0.211, 1.356, 5.121], [10.712, 8.28, 7.633], [1.472, 6.32, 5.654], [9.815, 1.868, 2.044], [9.239, 5.883, 9.152], [6.426, 6.032, 0.626], [4.371, 6.478, 5.599], [9.962, 2.8, 9.773], [6.137, 6.264, 3.376]], "O": [[4.315, 0.964, 6.506], [1.932, 0.203, 8.158], [3.76, 8.816, 2.527], [5.159, 6.612, 1.833], [0.552, 1.714, 9.525], [0.28, 6.271, 7.02], [7.269, 0.946, 6.677], [4.918, 5.239, 4.381], [7.358, 3.446, 4.03], [10.512, 2.345, 3.706], [4.333, 10.105, 10.567], [1.033, 9.331, 2.923], [8.873, 1.716, 8.797], [2.699, 4.718, 3.077], [5.733, 1.13, 9.086], [1.497, 8.064, 8.662], [0.946, 4.59, 5.132], [1.963, 0.456, 0.982], [9.175, 8.352, 6.301], [5.527, 7.529, 4.48], [2.911, 1.945, 2.784], [0.841, 2.798, 1.461], [8.991, 8.185, 0.907], [10.201, 10.169, 8.014], [1.468, 6.549, 1.642], [6.826, 3.375, 9.054], [10.187, 0.111, 1.617], [4.295, 3.891, 8.167], [10.527, 5.94, 10.501], [7.865, 6.091, 7.871], [3.543, 10.045, 4.637], [1.077, 8.878, 6.175], [6.327, 9.363, 2.212], [5.082, 3.632, 2.445], [5.499, 6.648, 7.003], [5.381, 5.068, 10.214], [6.4, 9.412, 5.741], [4.008, 9.344, 7.693], [9.529, 7.674, 8.891], [6.402, 3.968, 6.472], [1.912, 1.025, 5.207], [3.042, 5.696, 6.706], [7.132, 9.087, 8.085], [9.045, 2.541, 0.546], [8.894, 3.84, 6.121], [7.482, 5.961, 4.972], [3.907, 2.95, 4.808], [2.912, 7.158, 4.86], [1.162, 8.992, 0.245], [6.19, 2.135, 0.776], [9.871, 4.847, 2.634], [7.419, 5.948, 2.18], [8.706, 8.605, 3.531], [7.868, 10.325, 0.056], [3.206, 2.656, 0.139], [9.872, 10.703, 4.995], [0.548, 7.07, 4.221], [8.058, 5.714, 10.5], [9.838, 4.225, 8.719], [10.685, 1.83, 6.86], [1.783, 3.563, 7.556], [2.418, 5.314, 9.404], [5.298, 0.844, 3.716], [3.451, 7.657, 10.37], [6.375, 7.67, 10.486], [8.135, 1.117, 2.576]], "Si": [[4.063, 4.051, 3.619], [2.307, 1.997, 1.304], [7.562, 4.361, 5.314], [2.804, 4.705, 8.005], [0.914, 10.043, 1.432], [0.371, 0.838, 8.194]], "Sn": [[5.741, 10.56, 7.431], [0.018, 4.167, 6.893], [2.235, 7.64, 3.051], [7.266, 7.594, 6.412], [8.317, 9.815, 2.043], [2.835, 9.423, 9.46], [5.321, 9.465, 3.97], [6.431, 2.198, 2.808], [6.144, 5.144, 8.279], [4.949, 3.003, 10.081], [8.024, 8.566, 9.805], [9.285, 6.216, 1.405], [7.483, 1.472, 10.148], [0.842, 4.072, 3.175], [10.347, 8.806, 4.606], [4.855, 8.465, 0.89], [2.658, 10.214, 6.399], [1.601, 6.84, 10.369]], "Zn": [[8.736, 10.449, 6.636], [7.833, 2.602, 7.4], [4.764, 2.806, 6.514]]}}, "structure_relaxed_by_dft": {"cubic_cell_side_angstrom": 10.699, "positions_angstrom": {"Al": [[3.497, 1.239, 4.287], [0.194, 1.356, 5.113], [10.696, 8.271, 7.625], [1.479, 6.302, 5.655], [9.788, 1.869, 2.045], [9.232, 5.874, 9.127], [6.425, 6.019, 0.633], [4.369, 6.468, 5.597], [9.958, 2.809, 9.779], [6.144, 6.257, 3.378]], "O": [[4.303, 0.968, 6.5], [1.909, 0.187, 8.161], [3.748, 8.793, 2.525], [5.161, 6.606, 1.84], [0.564, 1.722, 9.528], [0.281, 6.25, 7.014], [7.254, 0.955, 6.681], [4.92, 5.238, 4.375], [7.342, 3.439, 4.019], [10.499, 2.338, 3.692], [4.324, 10.091, 10.55], [1.024, 9.3, 2.922], [8.889, 1.7, 8.79], [2.695, 4.764, 3.081], [5.716, 1.13, 9.079], [1.5, 8.04, 8.641], [0.956, 4.572, 5.12], [1.971, 0.449, 1.011], [9.169, 8.333, 6.293], [5.529, 7.526, 4.482], [2.88, 2.0, 2.789], [0.831, 2.807, 1.436], [8.992, 8.179, 0.909], [10.174, 10.145, 8.02], [1.408, 6.548, 1.637], [6.847, 3.365, 9.036], [10.172, 0.114, 1.623], [4.303, 3.876, 8.154], [10.517, 5.906, 10.472], [7.862, 6.09, 7.851], [3.526, 10.042, 4.632], [1.067, 8.873, 6.168], [6.318, 9.359, 2.211], [5.077, 3.641, 2.429], [5.491, 6.643, 7.0], [5.387, 5.049, 10.209], [6.389, 9.418, 5.731], [4.001, 9.327, 7.683], [9.526, 7.662, 8.881], [6.4, 3.984, 6.458], [1.896, 1.032, 5.199], [3.042, 5.677, 6.698], [7.119, 9.073, 8.075], [9.023, 2.546, 0.553], [8.891, 3.831, 6.101], [7.479, 5.965, 4.953], [3.9, 2.96, 4.801], [2.913, 7.159, 4.868], [1.153, 8.984, 0.234], [6.181, 2.133, 0.773], [9.853, 4.815, 2.618], [7.427, 5.943, 2.18], [8.69, 8.586, 3.529], [7.858, 10.311, 0.051], [3.209, 2.644, 0.13], [9.851, 10.683, 4.985], [0.543, 7.041, 4.226], [8.052, 5.722, 10.479], [9.817, 4.212, 8.699], [10.662, 1.821, 6.854], [1.783, 3.544, 7.551], [2.439, 5.293, 9.403], [5.264, 0.85, 3.698], [3.442, 7.635, 10.373], [6.368, 7.66, 10.473], [8.115, 1.112, 2.579]], "Si": [[4.056, 4.06, 3.604], [2.295, 2.002, 1.292], [7.558, 4.362, 5.297], [2.812, 4.682, 7.998], [0.909, 10.025, 1.434], [0.347, 0.836, 8.203]], "Sn": [[5.729, 10.549, 7.428], [0.026, 4.15, 6.88], [2.231, 7.604, 3.047], [7.252, 7.595, 6.392], [8.305, 9.803, 2.042], [2.828, 9.398, 9.449], [5.301, 9.461, 3.963], [6.413, 2.196, 2.798], [6.15, 5.14, 8.272], [4.95, 2.987, 10.052], [8.019, 8.55, 9.792], [9.297, 6.212, 1.402], [7.479, 1.472, 10.13], [0.849, 4.065, 3.161], [10.333, 8.786, 4.6], [4.851, 8.453, 0.892], [2.647, 10.212, 6.396], [1.596, 6.819, 10.345]], "Zn": [[8.715, 10.437, 6.63], [7.85, 2.605, 7.386], [4.788, 2.807, 6.489]]}}, "run_times": ["melt and quench on the learned potential PET-MAD-S 1.6 (with VASP's single points, to correct its pressure), 6 runs (100 to 103 atoms): 1,727 to 5,106 s each on 16 vCPUs (AMD EPYC, Intel Xeon).", "r²SCAN+rVV10 relaxation in VASP, 6 runs (100 to 103 atoms): 587 to 898 s each on 16 vCPUs (AMD EPYC, Intel Xeon).", "r²SCAN response to a field in VASP, 4 runs (100 to 103 atoms): 928 to 2,729 s each on 16 vCPUs (AMD EPYC, Intel Xeon).", "r²SCAN+rVV10 force constants in VASP, 4 runs (100 to 103 atoms): 1,483 to 2,326 s each on 16 vCPUs (AMD EPYC, Intel Xeon).", "r²SCAN+rVV10 elastic constants in VASP, 6 runs (100 to 103 atoms): 2,012 to 4,490 s each on 16 vCPUs (AMD EPYC, Intel Xeon).", "HSE06 levels in VASP, 4 runs (100 to 103 atoms): 219 to 265 s each on 16 vCPUs (AMD EPYC, Intel Xeon).", "r²SCAN optical spectrum in VASP, 4 runs (100 to 103 atoms): 1,310 to 2,681 s each on 16 vCPUs (AMD EPYC, Intel Xeon)."]}